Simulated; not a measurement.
{"formula": "Cu3Fe4CmO12", "space_group": "Im-3", "property": "magnetic ground state among collinear orders", "method": {"name": "r²SCAN+U (U = 2.5 eV on Fe)", "program": "dft", "known_error": "On oxides and halides with a U in our tests, it told rightly whether a magnet has a net moment or is an antiferromagnet in 158 of 184, missed measured ordered moments by 0.3 μB on average, and gave an order to 10 of 11 that really have none."}, "notes": ["The moments are spins alone, and a site's is that within a sphere whose radius is about 0.4 of its atom's shortest bond.", "The values with spin–orbit coupling rest on a further run, with no atom moved and the spins started along c. All the others leave it out.", "Nearly all the compounds of Cm from which the hull is built are copies of like elements' compounds, so a missing competing phase is likelier than usual.", "r²SCAN binds monovalent Cu in oxides too weakly against divalent Cu and the metal, by about 0.1 eV for each Cu atom in our test against measurement. So it makes Cu₂O unstable against CuO and Cu, though the real one is stable.", "In our tests on oxides, the gap in r²SCAN with a U missed measured ones by 0.5 eV on average, and was about as often too wide as too narrow.", "With spin–orbit coupling a gap in r²SCAN+U is usually too narrow, so it needn't be nearer the real one than the gap without."], "caution": "Some of these results are doubtful; see the notes after them.", "structure": {"cell": {"a": 7.397}, "sites": [["Cu", "6b", 0, 0.5, 0.5], ["Fe", "8c", 0.25, 0.25, 0.25], ["Cm", "2a", 0, 0, 0], ["O", "24g", 0, 0.166, 0.3107]], "relaxed_in": "r²SCAN+U (U = 2.5 eV on Fe)", "starting_structure": "a guess, made by putting other elements into another crystal's structure, with its cell estimated from like compounds, by learned potentials and a fit to DFT's volumes"}, "values": {"magnetic_order": "antiferromagnetic", "kind_of_order_is_decided_in_this_method": true, "net_moment_μB_per_formula_unit": 0.0, "site_moments_μB": {"Fe": [3.91, -3.91], "Cm": [6.6, -6.6]}, "with_spin_orbit": {"sizes_of_spin_moments_μB": {"Fe": 3.91, "Cm": 6.4}}, "without_it_on_the_same_k_points": {"sizes_of_spin_moments_μB": {"Fe": 3.91, "Cm": 6.6}}, "list_of_orders": [{"order": "the ground state's order (spins opposed in half of the Cm–Fe pairs at 3.21 Å and all of the Fe–Fe pairs at 3.71 Å)", "energy_meV_per_magnetic_atom": -165}, {"order": "spins opposed in half of the Cm–Fe pairs at 3.21 Å and 2/3 of the Fe–Fe pairs at 3.71 Å", "energy_meV_per_magnetic_atom": -121}, {"order": "spins opposed in 1/4 of the Cm–Fe pairs at 3.21 Å and half of the Fe–Fe pairs at 3.71 Å", "energy_meV_per_magnetic_atom": -91}, {"order": "Cm opposed to Fe (spins opposed in all of the Cm–Fe pairs at 3.21 Å and none of the Fe–Fe pairs at 3.71 Å)", "energy_meV_per_magnetic_atom": -23}, {"order": "parallel spins", "energy_meV_per_magnetic_atom": 0}]}, "ground_state": {"method": "r²SCAN+U", "program": "dft", "energy_above_hull_meV_per_atom": 8}, "notes_on_the_results": {"notes": ["By their coarse meshes of k-points, the list's energies can be several meV off.", "Spins are opposed in half of the Cm–Fe pairs at 3.20 Å and in all of the Fe–Fe pairs at 3.70 Å. The spins form (111) layers 1.1 Å apart, two up and two down.", "This is the lowest state found from ten collinear starts. The list's distances and energies, per Fe or Cm atom, are from rougher runs with fewer k-points, on the structure relaxed from parallel spins. With the two compared states relaxed and with the full k-points, this state lies 167 meV per Fe or Cm atom below parallel spins. The list leaves out further states, from −70 up. In the list, the states at −23 and 0 are metals.", "The ground state's band edges weren't searched for again with spin–orbit coupling, so its gap with that may be too wide."]}}